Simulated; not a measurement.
{"formula": "ZrTi3Zn", "space_group": "P-1", "property": "plasma frequency and Fermi velocity", "method": {"name": "r²SCAN", "program": "The DFT code and BoltzTraP2 26.3.1", "known_error": "In our tests on 28 metals, its plasma frequencies missed the measured ones by 13% in the median and were mostly too high, most of all in the magnets Fe and FeSn, at 1.7 and 2.6 times the measured."}, "notes": ["BoltzTraP2 interpolated the bands from 1756 irreducible k-points. The sums over the Fermi surface are at 300 K, without spin–orbit coupling. The plasma frequency is Drude's, unscreened. All electrons are taken to have one mean free path λ, which isn't calculated. Correlations that make electrons heavier are left out.", "These are the figures of the magnetic order that is given, and can change much with that order."], "caution": "The crystal's structure or ground state is in some doubt; see the notes after the results.", "structure": {"cell": {"a": 5.265, "b": 5.298, "c": 6.926, "alpha": 74.07, "beta": 73.59, "gamma": 86.78}, "sites": [["Zr", "2i", 0.4325, 0.1779, 0.1478], ["Ti", "2i", 0.1846, 0.8454, 0.596], ["Ti", "2i", 0.1855, 0.6107, 0.3007], ["Ti", "2i", 0.3376, 0.309, 0.6547], ["Zn", "1a", 0, 0, 0], ["Zn", "1c", 0, 0.5, 0]], "relaxed_in": "r²SCAN", "starting_structure": "a calculated one from the Alexandria database"}, "values": {"plasma_frequency_eV": 2.13, "rms_fermi_velocity_1e5_m_per_s": 1.68, "resistivity_times_mean_free_path_1e-16_ohm_m2": 19.9, "lowest_plasma_frequency_eV": 1.74, "highest_plasma_frequency_eV": 2.47, "resistivity_times_mean_free_path_along_best_axis_1e-16_ohm_m2": 15.4, "resistivity_times_mean_free_path_along_worst_axis_1e-16_ohm_m2": 27.9}, "ground_state": {"method": "r²SCAN", "program": "dft", "energy_above_hull_meV_per_atom": 74, "magnetic_order": "antiferromagnetic", "kind_of_order_is_decided_in_this_method": false}, "notes_on_the_results": {"notes": ["The plasma frequency is 2.47 eV along b, 2.11 at 14° from a and 1.74 at 14° from the normal to the ab plane, with a root mean square of 2.13. On their own k-mesh, these sums have 1.09 states per eV and atom at the Fermi level.", "The resistivity times λ is 15.4 × 10⁻¹⁶ Ω m² at 6° from b, 19.8 at 17° from a and 27.9 at 17° from the normal to the ab plane, with a harmonic mean of 19.9.", "The remaining notes are on the crystal's structure and ground state.", "The magnetic order is undecided, since the lowest states are too close to rank with confidence. DFT often gives a metal weak moments that the real one lacks, so this one's may not be real."]}, "run_times": {"this_property": ["r²SCAN single point with band energies, 6 runs (10 atoms, 560 k-points, spin-polarised): from 1.9 min to 5.0 min (both of those: bands at 878 k-points) on 16 vCPUs, summing to 25 min.", "BoltzTraP2, band interpolation and Boltzmann transport, 3 runs (10 atoms, 18 bands): from 6 s (244 irreducible k-points) to 17 s (1,756 irreducible k-points) on 4 vCPUs (Intel Xeon), summing to 30 s.", "Together these used 6.6 vCPU-hours."]}}